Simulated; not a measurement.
{"formula": "CuCrF5", "space_group": "C2/m", "property": "lattice thermal conductivity", "of": {"temperature_K": 300}, "method": {"name": "harmonic phonons by finite displacements in r²SCAN+U", "program": "Our DFT code for the forces and phonopy 4.13 for the interpolation, with our own scripts for the force constants and sums", "known_error": "In our tests of r²SCAN, 11 of 136 crystals with a measured structure had an imaginary mode, and in 7 crystals whose lowest mode was at 20i to 73i cm⁻¹, VASP's lay within 9 cm⁻¹ of it."}, "notes": ["Wavevectors q are in the reciprocal axes of the conventional cell.", "The remaining notes are on the crystal's structure and ground state.", "r²SCAN+U can choose the wrong magnetic order, or give one to a crystal that really has none."], "caution": "Some of these results are doubtful; see the notes after them.", "structure": {"cell": {"a": 6.925, "b": 7.524, "c": 3.792, "beta": 114.24}, "sites": [["Cu", "2a", 0, 0, 0], ["Cr", "2b", 0, 0.5, 0], ["F", "2d", 0, 0.5, 0.5], ["F", "4g", 0, 0.2477, 0], ["F", "4i", 0.1976, 0, 0.7659]], "relaxed_in": "r²SCAN+U (U = 1 eV on Cr)", "starting_structure": "a calculated one from the Alexandria database"}, "values": {"conductivity_W_per_m_K": null}, "ground_state": {"method": "r²SCAN+U", "program": "our DFT code", "energy_above_hull_meV_per_atom": 37, "magnetic_order": "antiferromagnetic"}, "notes_on_the_results": {"notes": ["No conductivity was calculated, since the Boltzmann equation needs every phonon to be real.", "There are imaginary modes at 4 of the 6 wavevectors that were calculated. The lowest calculated mode is 69i cm⁻¹ at q = (1, 0, 1/2). It has 100% of its kinetic energy on F. F moves furthest. So the crystal would distort at 0 K, unless zero-point motion prevents it. Heat can make such a structure stable, which harmonic phonons can't show.", "The remaining notes are on the crystal's structure and ground state.", "The crystal's relaxation began in space group Immm with 7 atoms in the primitive cell, and didn't keep that symmetry.", "The crystal has moments on Cu, which has no U, and in our tests on such compounds the gap in r²SCAN+U was typically a third of HSE06's."]}, "run_times": {"this_property": ["Our DFT code, r²SCAN+U single point, 71 runs (spin-polarised): from 12 s (14 atoms, 128 k-points) to 84 s (28 atoms, 64 k-points) on 16 vCPUs (Intel Xeon), summing to 36 min.", "Our DFT code, PBEsol+U single point, 4 runs (14 atoms, spin-polarised): from 8 s (32 k-points, light settings) to 11 s (45 k-points) on 4 vCPUs (Intel Xeon), summing to 38 s.", "Our DFT code, PBEsol+U single point (14 atoms, 243 k-points, spin-polarised): 12 s on 16 vCPUs (Intel Xeon).", "Our DFT code, PBEsol+U search for the lowest filling of the orbitals, 2 runs (14 atoms, 18 k-points, spin-polarised, light settings): 7 to 22 s each on 4 vCPUs (Intel Xeon).", "Our DFT code, PBEsol+U relaxation (14 atoms, 45 k-points, spin-polarised, 5 steps): 11 s on 16 vCPUs (Intel Xeon).", "Our DFT code, PBEsol+U single point with band energies, 2 runs (14 atoms, 243 k-points, spin-polarised): 17 s (bands at 5 k-points) and 24 s (bands at 110 k-points) on 16 vCPUs (Intel Xeon).", "Our DFT code, PBEsol+U DFPT permittivity and Born charges with their ground state (14 atoms, 100 k-points, further k-points of its own for the field's response, spin-polarised): 53 s on 16 vCPUs (Intel Xeon).", "phonopy, phonon spectrum and thermal properties from given force constants (7 atoms): 3 s on 4 vCPUs (AMD EPYC).", "phonopy, phonon density of states from given force constants (7 atoms): 2 s on 4 vCPUs (AMD EPYC).", "Together these used 10 vCPU-hours."]}}